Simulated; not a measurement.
{"formula": "La3Pt2", "space_group": "R-3m", "property": "plasma frequency and Fermi velocity", "method": {"name": "r²SCAN+rVV10", "program": "The DFT code and BoltzTraP2 26.3.1", "known_error": "In our tests on 28 metals, its plasma frequencies missed the measured ones by 13% in the median and were mostly too high, most of all in the magnets Fe and FeSn, at 1.7 and 2.6 times the measured."}, "notes": ["BoltzTraP2 interpolated the bands from 438 irreducible k-points. The sums over the Fermi surface are at 300 K, without spin–orbit coupling. The plasma frequency is Drude's, unscreened. All electrons are taken to have one mean free path λ, which isn't calculated. Correlations that make electrons heavier are left out.", "These are the figures of the magnetic order that is given, and can change much with that order."], "caution": "The crystal's structure or ground state is in some doubt; see the notes after the results.", "structure": {"cell": {"a": 4.235, "c": 30.408}, "sites": [["La", "3a", 0, 0, 0], ["La", "6c", 0, 0, 0.2242], ["Pt", "6c", 0, 0, 0.3916]], "relaxed_in": "r²SCAN+rVV10", "starting_structure": "a calculated one from the Alexandria database"}, "values": {"plasma_frequency_eV": 3.31, "rms_fermi_velocity_1e5_m_per_s": 3.92, "resistivity_times_mean_free_path_1e-16_ohm_m2": 19.0, "lowest_plasma_frequency_eV": 2.76, "highest_plasma_frequency_eV": 3.55, "resistivity_times_mean_free_path_along_best_axis_1e-16_ohm_m2": 16.9, "resistivity_times_mean_free_path_along_worst_axis_1e-16_ohm_m2": 25.1, "spin_polarisation_of_current_percent": 4}, "ground_state": {"method": "r²SCAN+rVV10", "program": "dft", "energy_above_hull_meV_per_atom": 93, "magnetic_order": "ferromagnetic", "kind_of_order_is_decided_in_this_method": false}, "notes_on_the_results": {"notes": ["The plasma frequency is 3.55 eV in the ab plane and 2.76 along c, with a root mean square of 3.31.", "The resistivity times λ is 16.9 × 10⁻¹⁶ Ω m² in the ab plane and 25.1 along c, with a harmonic mean of 19.0.", "The mean plasma frequency is 2.39 eV for the majority spin and 2.29 eV for the minority spin, which add in squares. In these sums the two spins have 0.47 and 0.39 states per eV and atom, with root-mean-square velocities of 3.84 and 4.01 × 10⁵ m/s. With one relaxation time, the current's spin polarisation is 4%, in favour of the majority spin.", "The remaining notes are on the crystal's structure and ground state.", "Another structure of this formula, one from the Materials Project in space group R-3, lies 86 meV per atom below the crystal.", "The magnetic order is undecided, since a rougher run with opposed spins, which are slight within the atomic spheres, ended near or below parallel spins and wasn't followed up. DFT often gives a metal weak moments that the real one lacks, so this one's may not be real."]}, "run_times": {"this_property": ["r²SCAN+rVV10 single point with band energies, 5 runs (5 atoms, 722 k-points, spin-polarised): from 26 s (bands at 66 k-points) to 59 s (bands at 438 k-points) on 16 vCPUs (Intel Xeon), summing to 3.5 min.", "BoltzTraP2, band interpolation and Boltzmann transport, 3 runs (5 atoms, 8 bands): from 6 s (66 irreducible k-points) to 7 s (169 irreducible k-points) on 4 vCPUs (AMD EPYC), summing to 19 s.", "Together these used 57 vCPU-minutes."]}}